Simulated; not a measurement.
{"formula": "Ba2Mg4Sn3Sb", "space_group": "P-4m2", "property": "optical response and colour of a metal", "method": {"name": "r²SCAN", "program": "dft", "known_error": "In our tests on 21 metals, its reflectance near 633 nm missed the measured one by 4 percentage points in the median, but by 19 to 28 in copper, TiN and AuAl₂, and in an earlier test by 38 in VN."}, "notes": ["The spectrum is that of independent particles, without local fields or spin–orbit coupling. The free electrons' damping isn't calculated, but taken as 0.1 eV. The transitions between bands are smeared by 0.1 eV, and their lifetimes, which would smooth peaks and dips, are left out.", "A reflectance is a flat surface's at normal incidence, and the colour is that of its mirror reflection in daylight. They and ε are means over polarisations. The film is free-standing and has that mean ε, and the sunlight is AM1.5G. The sphere is far smaller than the wavelength, and a value for a range is a mean over photon energy.", "The lowest plasmon is taken as the first energy at which ε₁ rises through zero with an ε₂ under 2, or under 5 if that zero is sharp. The strongest peak of energy loss can lie far higher. Over 8 eV ε₁ often grazes zero, so the plasmon can be many eV wide, and another zero could have counted. Its energy hasn't been tested against measurement."], "structure": {"cell": {"a": 4.973, "c": 11.91}, "sites": [["Ba", "2g", 0, 0.5, 0.2531], ["Mg", "1a", 0, 0, 0], ["Mg", "1b", 0.5, 0.5, 0], ["Mg", "2g", 0, 0.5, 0.6301], ["Sn", "1c", 0.5, 0.5, 0.5], ["Sn", "2g", 0, 0.5, 0.865], ["Sb", "1d", 0, 0, 0.5]], "relaxed_in": "r²SCAN", "starting_structure": "a calculated one from the Alexandria database"}, "values": {"unscreened_plasma_energy_of_free_electrons_eV": 4.09, "least_unscreened_plasma_energy_over_polarisations_eV": 0.45, "polarisation_of_plasmon_and_onset": "across c", "lowest_plasmon_eV": 11.11, "interband_onset_eV": null, "reflectance_percent": {"450 nm": 55, "550 nm": 50, "633 nm": 43, "650 nm": 42}, "permittivity_at_633_nm": {"ε1": 14, "ε2": 14}, "interband_ε2": {"0.5 eV": 11, "0.75 eV": 8.5, "1 eV": 4.9, "1.25 eV": 5.2, "1.5 eV": 8.6, "2 eV": 15, "3 eV": 19, "5 eV": 5.2}, "colour_CIELAB": {"L*": 75, "a*": -3, "b*": -5, "C*": 6}, "sunlight_absorbed_by_an_opaque_piece_percent": 50, "daylight_through_a_10_nm_film_percent": 21, "width_of_hyperbolic_range_eV": 0.83, "absorption_of_a_small_sphere_in_water_um2_per_um3": {"400 to 700 nm": 11, "700 to 1350 nm": 8.2}, "mean_interband_ε2_from_800_to_2500_nm": 7.3}, "ground_state": {"method": "r²SCAN", "program": "dft", "energy_above_hull_meV_per_atom": 67, "magnetic_order": "none"}, "notes_on_the_results": {"notes": ["The free electrons' plasma energy is 4.09 eV (5.0 across c and 0.4 along c). The plasmon is given for light polarised across c, where the crystal conducts best. That polarisation's ε₁ first rises through zero at 1.33 eV, but with an ε₂ of 6.6 that is too damped to count as a plasmon. The lowest zero that is sharp, or has little loss, is the plasmon at 11.11 eV.", "Up to 8 eV, the mean ε₂ of the transitions between bands has a local peak of 23 at 2.6 eV. For light polarised across c, the ε₂ of the transitions between bands is already over 1 at 0.3 eV, the lowest energy that is looked at, so no onset is given. A clear window, in which it stays under 1 just above the plasmon, is looked for only where the plasmon lies under 5 eV.", "At 633 nm, by axis, ε is 11 + 11i across c and 20 + 21i along c. Depending on the polarisation, it reflects 39% across c and 51% along c, a contrast of 12 points.", "Between 0.5 and 5 eV, a small sphere of it in water absorbs with its most prominent peak at 1.24 eV, where its cross-section for each volume is 14 μm² per μm³ and ε is −2.9 + 6.5i for the polarisation that absorbs most. By 5 eV that cross-section has risen further, to 102. The sphere's plasmon needs ε₁ near −3.5 and a small ε₂.", "From 0.3 eV, the lowest energy that is looked at, to 1.13 eV the crystal is hyperbolic: ε₁ is negative for one polarisation and positive for another, and in both larger in size than ε₂. The loss matters least at 0.44 eV, where ε is −108 + 42i across c and 20 + 6.9i along c. Its upper end is set by the negative ε₁, and just beyond it ε is −6.7 + 6.8i across c."]}, "run_times": {"this_property": ["r²SCAN single point with independent-particle optics (10 atoms, 196 k-points, 98-point k-mesh for the optics, 150 bands, k·p interpolation between the k-points): 2.1 min on 4 vCPUs (AMD EPYC)."]}}